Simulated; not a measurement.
{"formula": "AuGa2", "space_group": "Fm-3m", "property": "electron–phonon coupling and superconductivity", "method": {"name": "Harmonic phonons and their coupling to the electrons by linear response in r²SCAN, without spin–orbit coupling, and then the isotropic Eliashberg equations, with an assumed μ* of 0.13, the conventional value (arXiv:cond-mat/9604124), which we take at the phonons' root mean square energy", "program": "dft", "known_error": "In our tests on 39 superconductors it gave 0.3 to 5.5 times the measured transition temperature, and typically 1.3 times, on 20 its λ was typically 1.5 times the value inferred from experiment, and a few metals that hardly superconduct, or don't, got transitions of up to 12 K."}, "notes": ["The mesh of phonons stands for a supercell 13 Å wide. The electrons' smearing of 0.4 eV, with which the phonons were calculated, can hide a weak charge-density wave. For the sums over the Fermi surface, the phonons and their coupling were interpolated onto a much denser mesh.", "Spin–orbit coupling is left out, which may matter with Au.", "Our own script gets the gap at 0 K, which is Δ and not 2Δ, from the isotropic transition by Mitrović's fit, the coherence length from that gap, and the penetration depth from λ and the plasma energy, as means over directions for a crystal without defects."], "caution": "Some of these results are doubtful; see the notes after them.", "structure": {"cell": {"a": 6.099}, "sites": [["Au", "4a", 0, 0, 0], ["Ga", "8c", 0.25, 0.25, 0.25]], "relaxed_in": "r²SCAN", "starting_structure": "a measured one from the Crystallography Open Database"}, "values": {"electron_phonon_coupling_lambda": 0.57, "lambda_by_the_element_that_moves": {"Au": 0.25, "Ga": 0.32}, "three_lowest_branches_share_of_lambda_percent": 57, "most_strongly_coupled_share_of_the_zone_that_gives_half_of_lambda_percent": 37, "superconducting_temperature_K": 1.1, "superconducting_temperature_at_other_mu_star_K": {"0.10": 1.7, "0.16": 0.66}, "superconducting_temperature_anisotropic_K": 1.2, "superconducting_temperature_by_mcmillans_formula_K": 1.4, "superconducting_temperature_by_allen_and_dynes_formula_K": 1.4, "superconducting_gap_meV": 0.17, "gap_spread_percent": 34, "london_penetration_depth_nm": 32, "coherence_length_nm": 950, "sommerfeld_coefficient_with_phonon_enhancement_mJ_per_K2_per_mol_of_formula_units": 3.2, "states_of_both_spins_at_fermi_level_per_eV_per_atom": 0.29, "plasma_energy_eV": 7.7, "root_mean_square_fermi_speed_1e6_m_per_s": 1.22, "coupling_weighted_logarithmic_mean_phonon_energy_meV": 8.8, "coupling_weighted_root_mean_square_phonon_energy_meV": 13, "lambda_times_mean_square_phonon_energy_meV2": 96, "phonon_energy_below_which_half_of_lambda_lies_meV": 9.1, "highest_phonon_energy_meV": 23}, "measured": ["The measured resistivity is 12.9 μΩ cm, at 293 K (quoted by Hsu et al., Office of Naval Research Technical Report No. 11, 1988).", "A measured resistivity includes scattering by defects, and in a magnet by spins.", "Measured: Sommerfeld coefficient 0.9 mJ/(K²·mol of atoms) (CaF2 type, low-temperature calorimetry).", "Measured: electron–phonon coupling constant 0.442 (fluorite, single crystal, by McMillan's formula, from measured Tc, assuming mu* = 0.1).", "Measured: superconducting temperature 1.81 K (fluorite, polycrystal, transition midpoint, nominal composition, probably slightly Ga-rich, minor second phase, ac magnetic susceptibility).", "Measured: superconducting temperature 1.14 K (fluorite, single crystal, ac susceptibility).", "Measured: superconducting temperature 1.09 K (fluorite, single crystal, transition midpoint, nominal composition, minor second phase, ac magnetic susceptibility)."], "ground_state": {"method": "r²SCAN", "program": "dft", "energy_above_hull_meV_per_atom": 0, "magnetic_order": "none"}, "notes_on_the_results": {"notes": ["The anisotropic transition temperature is from equations that let the gap vary over the Fermi surface, and follow the density of states away from the Fermi level. At a quarter of that temperature, the middle 90% of the states at the Fermi level have gaps of 0.14 to 0.21 meV, a spread of 34% of their mean.", "With an eighth of the points on the mesh for the Fermi surface, λ comes out 4% lower, and the transition 0.1 K lower. The full mesh's density of states is within 3% of the converged one. The phonons' own mesh wasn't refined. The phonons were calculated directly at none of the wavevectors that would double the primitive cell, so an instability there could be missed."]}, "run_times": {"this_property": ["r²SCAN single point (3 atoms, 6×6×6 k-mesh): 4 s on 4 vCPUs (AMD EPYC).", "r²SCAN relaxation, 2 runs (3 atoms, 4 steps): 7 s (9×9×9 k-mesh) and 14 s (16×16×16 k-mesh) on 4 vCPUs (AMD EPYC).", "r²SCAN DFPT electron–phonon coupling with its ground state, Boltzmann resistivity and Eliashberg equations (3 atoms, 9×9×9 k-mesh, 3×3×3 q-mesh, 22×22×22 fine k- and q-mesh): 9.2 min on 16 vCPUs (AMD EPYC).", "Together these used 2.5 vCPU-hours."]}}